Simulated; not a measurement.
{"formula": "V2MnGa", "space_group": "Immm", "property": "orbital make-up of the electronic states", "method": {"name": "r²SCAN, with Löwdin's projections of the states", "program": "our DFT code", "known_error": "In our tests on 61 crystals, our DFT code and VASP agreed within 0.05 eV on a centre and 1 point on a share nine times in ten, but another choice of orbitals often changes a share by 10 to 60% of itself, and typically moves a centre by 0.1 eV, or by 0.3 for an early metal's d and 0.7 for a metal's p."}, "notes": ["Our DFT code projects the states on free atoms' orbitals, made orthogonal by Löwdin's method, and our own script averages over energy, so counts and shares are approximate.", "A shell's centre is the mean energy of the middle 80% of its filled states, over all its element's atoms, and its marks are the means around their 10% and 90% points. Its count includes its share of the bonds, so a formally empty shell has one too.", "Energies are from the Fermi level, and states are counted down to −12 eV, or −17 for V 3d, Ga 4s and Ga 4p. A shell may have gaps between its marks, so its centre is a mean and needn't be a level. Weight in a distant band can pull a mark far out, and the centre too.", "Densities of states are of both spins, and are converged to about 5%, except beside narrow peaks and in dips. Those at the Fermi level are averaged over about 0.1 eV, so beside a steep edge they take in its tail.", "The rest of the states lies in shells that aren't named, such as most elements' outer s, or in no orbital, as between the atoms. Most metals' empty p shells aren't projected on, so their neighbours' counts and shares take in part of that weight.", "The remaining notes are on the crystal's structure and ground state.", "r²SCAN can give a metal moments that are too large, or that the real one lacks, and can choose the wrong order.", "r²SCAN's large moments on V made several metals' volumes over 5% too large in our tests."], "structure": {"cell": {"a": 3.18, "b": 4.133, "c": 8.375}, "sites": [["V", "4i", 0, 0, 0.2425], ["Mn", "2b", 0, 0.5, 0.5], ["Ga", "2d", 0.5, 0, 0.5]], "relaxed_in": "r²SCAN", "starting_structure": "a calculated one from the Alexandria database"}, "values": {"filled_shells": {"V 3d": {"electrons_per_atom": 4.0, "centre_eV": -1.32, "lower_mark_eV": -3.3, "upper_mark_eV": -0.3}, "Mn 3d": {"electrons_per_atom": 5.7, "centre_eV": -2.27, "lower_mark_eV": -3.6, "upper_mark_eV": -0.7}, "Ga 4s": {"electrons_per_atom": 1.2, "centre_eV": -7.02, "lower_mark_eV": -8.7, "upper_mark_eV": -3.1}, "Ga 4p": {"electrons_per_atom": 2.7, "centre_eV": -2.95, "lower_mark_eV": -5.6, "upper_mark_eV": -0.7}}, "states_at_the_fermi_level_per_eV_per_atom": 0.89, "mean_states_per_eV_per_atom_in_ranges_from_the_fermi_level": {"−1.5 to 0 eV": 1.3, "−0.3 to 0 eV": 1.07, "0 to 0.3 eV": 0.62, "0 to 1.5 eV": 0.46}, "shares_at_the_fermi_level_percent": {"V 3d": 61, "Mn 3d": 17, "Ga 4p": 10, "Ga 4s": 1, "the rest": 11}, "states_at_the_fermi_level_per_eV_per_atom_of_its_element": {"V 3d": 1.08, "Mn 3d": 0.62, "Ga 4s": 0.028, "Ga 4p": 0.34}}, "ground_state": {"method": "r²SCAN", "program": "our DFT code", "energy_above_hull_meV_per_atom": 41, "magnetic_order": "antiferromagnetic"}, "notes_on_the_results": {"notes": ["Within 1.5 eV of the Fermi level the density of states, per eV and atom and averaged over about 0.1 eV, is highest (1.68) at −1.00 eV. It stays above half of that from −1.68 to +0.03 eV, which reaches beyond those 1.5 eV. Within 1.5 eV of the Fermi level it is lowest (0.15) at +0.95 eV."]}, "run_times": {"this_property": ["Our DFT code, r²SCAN single point with density of states (8 atoms, 495 k-points, 2,688-point k-mesh for the density of states, spin-polarised): 22 s on 16 vCPUs (AMD EPYC)."]}}